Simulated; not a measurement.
{"formula": "Ag3HgBr2F6", "space_group": "C2/m", "property": "relaxed structure and formation energy", "method": {"name": "r²SCAN", "program": "dft", "known_error": "On oxides and halides in our tests, it missed measured formation enthalpies by 0.07 eV per atom and volumes by 1% on average. Its competing phases and elements may have used any of our builds. Put on one zero, their energies agreed within 0.13 meV per atom in nine of ten, but about one magnetic run in fifty ended in another state."}, "notes": ["A learned potential took the relaxation's first steps, and DFT finished it. No distortion of lower symmetry was looked for, except any that an order of spins or orbitals brings, so the crystal may be unstable against one.", "The values with spin–orbit coupling rest on a further run, with no atom moved and the spins started along c. All the others leave it out.", "The hull is built from a list of measured and predicted phases of these elements, in the same method. Most of those were relaxed by a learned potential and then loosely by DFT, which in a few left the potential's cell as it was.", "In our tests the cohesive energies of 22 transition metals missed by 0.4 eV per atom on average, and a compound carries its elements' errors in proportion.", "A label such as Ag1 counts that element's sites, in the structure's order.", "Our list of phases has no other structure of this formula, so none was compared.", "Its gap is called direct or indirect in the zone of the magnetic cell, which is twice as large as the crystal's primitive cell and folds its bands.", "r²SCAN can choose the wrong magnetic order, or give one to a crystal that really has none."], "caution": "Some of these results are doubtful; see the notes after them.", "structure": {"cell": {"a": 12.67, "b": 6.876, "c": 5.536, "beta": 105.96}, "sites": [["Ag", "2a", 0, 0, 0], ["Ag", "4f", 0.25, 0.25, 0.5], ["Hg", "2d", 0, 0.5, 0.5], ["Br", "4i", 0.1909, 0, 0.7781], ["F", "4i", 0.344, 0, 0.3035], ["F", "8j", 0.0901, 0.2176, 0.2459]], "relaxed_in": "r²SCAN", "before_relaxation": {"source": "a calculated one from the Alexandria database", "space_group": "C2/m", "cell": {"a": 12.501, "b": 7.21, "c": 5.44, "beta": 101.9}, "sites": [["Ag", "2a", 0, 0, 0], ["Ag", "4f", 0.25, 0.25, 0.5], ["Hg", "2d", 0, 0.5, 0.5], ["Br", "4i", 0.1856, 0, 0.7766], ["F", "4i", 0.3462, 0, 0.2881], ["F", "8j", 0.0943, 0.219, 0.2549]]}}, "values": {"formation_energy_eV_per_atom": -1.083, "energy_above_hull_meV_per_atom": 69, "cohesive_energy_eV_per_atom": 2.5, "band_gap_eV": 0.13, "gap_is_direct": true, "least_direct_gap_eV": 0.13, "density_g_per_cm3": 5.72, "volume_Å3_per_atom": 19.32, "magnetic_order": "antiferromagnetic", "kind_of_order_is_decided_in_this_method": true, "net_moment_μB_per_formula_unit": 0.0, "formation_energy_with_spin_orbit_eV_per_atom": -1.082, "band_gap_with_spin_orbit_eV": 0.12, "dimensions_of_bonding": 3, "is_polar": false, "nearest_neighbours_Å": {"Hg–F": 1.98, "Ag–F": 2.13, "Ag–Br": 2.55}, "neighbours": {"Ag1": "4 F at 2.13 Å and 2 Br at 3.00 Å [AgF₄Br₂ octahedron, angles 85 to 95°]", "Ag2": "4 F (2 at 2.14 and 2 at 2.50 Å, the nearest two 180° apart) and 2 Br at 2.55 Å [AgF₄Br₂ octahedron, uneven bonds, angles 83 to 97°]", "Hg": "2 F at 1.98 Å (180° apart) [4 more F at 2.82 Å]", "Br": "3 Ag (2 at 2.55 and 1 at 3.00 Å, the nearest two 85° apart)", "F1": "1 Hg at 1.98 Å and 2 Ag at 2.50 Å", "F2": "2 Ag at 2.13 and 2.14 Å (138° apart)"}, "shortest_distances_of_other_pairs_Å": {"Ag–Ag": 3.44, "Ag–Hg": 3.6}, "lowest_mixture_of_other_formulas": [{"formula": "AgHgF4", "space_group": "I4/mcm", "share_of_atoms": 0.5, "formation_energy_eV_per_atom": -1.477, "structure_is_from": "Alexandria"}, {"formula": "AgF2", "space_group": "Pbca", "share_of_atoms": 0.25, "formation_energy_eV_per_atom": -1.328, "structure_is_from": "the Materials Project"}, {"formula": "Ag3Br4", "space_group": "C2/m", "share_of_atoms": 0.194, "formation_energy_eV_per_atom": -0.418, "structure_is_by_analogy": true}, {"formula": "Br2", "share_of_atoms": 0.056}], "energy_above_that_mixture_meV_per_atom": 69}, "notes_on_the_results": {"notes": ["Through its 2 Br and 4 F, Ag1 shares corners with 8 Ag (Ag–F/Br–Ag 131 to 138°). Through its 2 Br and 4 F, Ag2 shares edges with 2 Ag, and corners with 4 Ag (Ag–F/Br–Ag 131 to 138°). That count leaves out Hg.", "The formation energy is relative to fcc Ag, solid Hg, solid Br₂ and F₂ molecules.", "Spin–orbit coupling changes the gap by at most a third, and on average narrows the direct gaps by under a third of the least one, so the bands are taken not to be inverted by it. Its band edges weren't searched for again with spin–orbit coupling, so its gap with that may be too wide.", "Without a U, the gap in r²SCAN of a compound with moments on an open d shell can be several times too narrow."]}, "run_times": {"relaxation_and_ground_state": ["The learned potential PET-MAD, first guess at the structure, which DFT may not use (12 atoms): 23 s on 4 vCPUs (Intel Xeon).", "r²SCAN single point, 2 runs (12 atoms): 12 s (120 k-points, light settings) and 24 s (48 k-points, spin-polarised) on 4 vCPUs (Intel Xeon).", "r²SCAN single point, 14 runs (spin-polarised, light settings): from 4 s (12 atoms, 120 k-points) to 73 s (24 atoms, 96 k-points) on 16 vCPUs, summing to 6.1 min.", "r²SCAN relaxation, 4 runs (spin-polarised): from 13 s (12 atoms, 392 k-points, 2 steps) to 2.4 min (24 atoms, 240 k-points, 10 steps) on 16 vCPUs, summing to 4.0 min.", "r²SCAN single point with band energies, 3 runs (24 atoms, spin-polarised): from 6 s (30 k-points, bands at 10 k-points) to 68 s (240 k-points, bands at 79 k-points) on 16 vCPUs, summing to 2.2 min.", "r²SCAN+SOC single point with band energies (24 atoms, 30 k-points, bands at 10 k-points): 50 s on 16 vCPUs (Intel Xeon).", "Together these used 3.6 vCPU-hours."]}}